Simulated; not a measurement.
{"material": "amorphous Ba₀.₈Ga₀.₂O₀.₉₄N₀.₁ on GaN", "family": "amorphous insulators on GaN and silicon carbide", "design": {"channel": "GaN", "host": "Ba", "guest": "Ga", "share": 0.2, "nitrogen": 0.1}, "what": "one periodic stack of amorphous Ba₀.₈Ga₀.₂O₀.₉₄N₀.₁ and GaN(0001), with two interfaces", "formula": "Ba40Ga130H18N126O55", "method": "Quenched from the melt with the learned potential PET-MAD, and partly relaxed in r²SCAN with the channel's inner planes held. The barriers use this stack's line-up, HSE06 edges for the channel, and dielectric-dependent PBE0 edges for the vibrating glass. The channel is two mirrored halves, whose backs are capped with hydrogen and face each other across a gap.", "check_against_measurements": {"summary": "Barriers for holes were compared with 18 photoemission values from three groups, mostly of simple oxides on GaN. A change of insulator within one group's values was 0.63 eV off, against 1.03 eV for predicting no change, but among the metal oxides alone it was hardly better than predicting no change. Barriers for electrons failed the same check (1.6 eV off, no better than no change), and oxynitrides, the interface's own dipole and the other properties are unchecked.", "properties": {"barrier for holes": {"bar": "missed, with an error in a change of 0.63 eV, where 0.5 was allowed and predicting no change gives 1.03", "least_change_taken_as_resolved": "0.65 eV"}}, "failed": {"barrier for electrons": "an error in a change of 1.63 eV, against a bar of 0.50 and 1.60 for predicting no change"}}, "known_limit": "Against 12 measured cases on GaN and SiC, ten of this method's conduction edges were within about 0.8 eV, as often high as low. MgO's was about 3 eV too low, and that of an oxide of Al and Ti 1.5 eV too high. So a change in the barrier for electrons between insulators was no better than predicting none.", "caveats": ["By our own rule, a cell is partly crystallised if its cations' strongest Bragg peak is over half a perfect crystal's. Glassy ones have 0.15 to 0.4 of it, and some lie between.", "The hybrid's gaps of these glasses can miss those of real films by about 2 eV either way. Silica's is 9.9 eV against a measured 8.9 (Afanas'ev and Stesmans, 2000), and MgO's barriers on GaN are 2.3 eV for holes and 0.1 for electrons, against a measured 1.2 and 2.8 (Supardan and colleagues, 2019)."], "quench_ps": 13.8, "partly_crystallised": false, "strongest_bragg_peak_of_the_cations": 0.251, "barriers_ev": {"electrons": 0.207, "holes": -0.415}, "r2scan_gap_at_one_k_point_ev": 1.796, "largest_force_left_ev_angstrom": 0.151, "structure_from_learned_potential": {"lattice_angstrom": [[9.567, 5.524, 0.0], [-9.567, 5.524, 0.0], [0.0, 0.0, 53.634]], "sites_fractional": [["Ga", 0.0043, 0.5089, 0.5151], ["Ga", 0.1627, 0.8576, 0.5243], ["Ga", 0.0091, 0.9899, 0.5228], ["Ga", 0.1886, 0.3368, 0.5227], ["Ga", 0.3365, 0.6718, 0.5243], ["Ga", 0.3301, 0.183, 0.5222], ["Ga", 0.4797, 0.4794, 0.5216], ["Ga", 0.6699, 0.8484, 0.5265], ["Ga", 0.4966, 0.0069, 0.5261], ["Ga", 0.671, 0.3321, 0.5263], ["Ga", 0.8271, 0.6649, 0.5236], ["Ga", 0.8527, 0.174, 0.5246], ["N", 0.1707, 0.683, 0.5136], ["N", 0.3352, 0.0127, 0.5117], ["N", 0.1586, 0.1621, 0.509], ["N", 0.3341, 0.5108, 0.509], ["N", 0.5001, 0.8415, 0.5127], ["N", 0.5106, 0.3328, 0.51], ["N", 0.6549, 0.6634, 0.5143], ["N", 0.8427, 0.002, 0.5126], ["N", 0.6764, 0.1672, 0.5136], ["N", 0.8314, 0.4987, 0.5114], ["N", 0.989, 0.8217, 0.5086], ["N", 0.016, 0.3446, 0.5116], ["Ga", 0.1708, 0.6721, 0.4747], ["Ga", 0.3345, 0.002, 0.4753], ["Ga", 0.1654, 0.1654, 0.4736], ["Ga", 0.3333, 0.5016, 0.4737], ["Ga", 0.501, 0.8352, 0.4759], ["Ga", 0.5017, 0.3328, 0.4743], ["Ga", 0.6644, 0.6669, 0.4761], ["Ga", 0.8346, 0.9995, 0.4756], ["Ga", 0.6674, 0.1664, 0.4763], ["Ga", 0.8295, 0.4995, 0.4743], ["Ga", 0.9988, 0.832, 0.4737], ["Ga", 0.0019, 0.3319, 0.4742], ["N", 0.0, 0.5, 0.4628], ["N", 0.1667, 0.8333, 0.4628], ["N", 0.0, 0.0, 0.4628], ["N", 0.1667, 0.3333, 0.4628], ["N", 0.3333, 0.6667, 0.4628], ["N", 0.3333, 0.1667, 0.4628], ["N", 0.5, 0.5, 0.4628], ["N", 0.6667, 0.8333, 0.4628], ["N", 0.5, 0.0, 0.4628], ["N", 0.6667, 0.3333, 0.4628], ["N", 0.8333, 0.6667, 0.4628], ["N", 0.8333, 0.1667, 0.4628], ["Ga", 0.0, 0.5, 0.4263], ["Ga", 0.1667, 0.8333, 0.4263], ["Ga", 0.0, 0.0, 0.4263], ["Ga", 0.1667, 0.3333, 0.4263], ["Ga", 0.3333, 0.6667, 0.4263], ["Ga", 0.3333, 0.1667, 0.4263], ["Ga", 0.5, 0.5, 0.4263], ["Ga", 0.6667, 0.8333, 0.4263], ["Ga", 0.5, 0.0, 0.4263], ["Ga", 0.6667, 0.3333, 0.4263], ["Ga", 0.8333, 0.6667, 0.4263], ["Ga", 0.8333, 0.1667, 0.4263], ["N", 0.1667, 0.6667, 0.4143], ["N", 0.3333, 1.0, 0.4143], ["N", 0.1667, 0.1667, 0.4143], ["N", 0.3333, 0.5, 0.4143], ["N", 0.5, 0.8333, 0.4143], ["N", 0.5, 0.3333, 0.4143], ["N", 0.6667, 0.6667, 0.4143], ["N", 0.8333, 1.0, 0.4143], ["N", 0.6667, 0.1667, 0.4143], ["N", 0.8333, 0.5, 0.4143], ["N", 0.0, 0.8333, 0.4143], ["N", 1.0, 0.3333, 0.4143], ["Ga", 0.1667, 0.6667, 0.3779], ["Ga", 0.3333, 1.0, 0.3779], ["Ga", 0.1667, 0.1667, 0.3779], ["Ga", 0.3333, 0.5, 0.3779], ["Ga", 0.5, 0.8333, 0.3779], ["Ga", 0.5, 0.3333, 0.3779], ["Ga", 0.6667, 0.6667, 0.3779], ["Ga", 0.8333, 1.0, 0.3779], ["Ga", 0.6667, 0.1667, 0.3779], ["Ga", 0.8333, 0.5, 0.3779], ["Ga", 0.0, 0.8333, 0.3779], ["Ga", 1.0, 0.3333, 0.3779], ["N", 0.0, 0.5, 0.3659], ["N", 0.1667, 0.8333, 0.3659], ["N", 0.0, 0.0, 0.3659], ["N", 0.1667, 0.3333, 0.3659], ["N", 0.3333, 0.6667, 0.3659], ["N", 0.3333, 0.1667, 0.3659], ["N", 0.5, 0.5, 0.3659], ["N", 0.6667, 0.8333, 0.3659], ["N", 0.5, 0.0, 0.3659], ["N", 0.6667, 0.3333, 0.3659], ["N", 0.8333, 0.6667, 0.3659], ["N", 0.8333, 0.1667, 0.3659], ["Ga", 0.0, 0.5, 0.3294], ["Ga", 0.1667, 0.8333, 0.3294], ["Ga", 0.0, 0.0, 0.3294], ["Ga", 0.1667, 0.3333, 0.3294], ["Ga", 0.3333, 0.6667, 0.3294], ["Ga", 0.3333, 0.1667, 0.3294], ["Ga", 0.5, 0.5, 0.3294], ["Ga", 0.6667, 0.8333, 0.3294], ["Ga", 0.5, 0.0, 0.3294], ["Ga", 0.6667, 0.3333, 0.3294], ["Ga", 0.8333, 0.6667, 0.3294], ["Ga", 0.8333, 0.1667, 0.3294], ["N", 0.1667, 0.6667, 0.3175], ["N", 0.3333, 1.0, 0.3175], ["N", 0.1667, 0.1667, 0.3175], ["N", 0.3333, 0.5, 0.3175], ["N", 0.5, 0.8333, 0.3175], ["N", 0.5, 0.3333, 0.3175], ["N", 0.6667, 0.6667, 0.3175], ["N", 0.8333, 1.0, 0.3175], ["N", 0.6667, 0.1667, 0.3175], ["N", 0.8333, 0.5, 0.3175], ["N", 0.0, 0.8333, 0.3175], ["N", 1.0, 0.3333, 0.3175], ["H", 0.3333, 1.0, 0.2985], ["H", 0.1667, 0.1667, 0.2985], ["H", 0.3333, 0.5, 0.2985], ["H", 0.5, 0.8333, 0.2985], ["H", 0.6667, 0.6667, 0.2985], ["H", 0.6667, 0.1667, 0.2985], ["H", 0.8333, 0.5, 0.2985], ["H", 0.0, 0.8333, 0.2985], ["H", 1.0, 0.3333, 0.2985], ["Ga", 0.9981, 0.4954, 0.0007], ["Ga", 0.1676, 0.8336, 0.0077], ["Ga", 0.0016, 0.0029, 0.9995], ["Ga", 0.167, 0.3381, 0.9957], ["Ga", 0.3399, 0.6889, 0.0023], ["Ga", 0.3367, 0.1683, 0.9994], ["Ga", 0.5019, 0.5004, 0.999], ["Ga", 0.6723, 0.8327, 0.9986], ["Ga", 0.4882, 0.981, 0.0028], ["Ga", 0.6667, 0.3306, 0.9982], ["Ga", 0.8356, 0.6648, 0.9985], ["Ga", 0.8271, 0.1637, 0.9984], ["N", 0.1641, 0.6645, 0.0134], ["N", 0.3325, 0.002, 0.0134], ["N", 0.1704, 0.1717, 0.0103], ["N", 0.3343, 0.5099, 0.0094], ["N", 0.5134, 0.8329, 0.0148], ["N", 0.5007, 0.3342, 0.0117], ["N", 0.6702, 0.6658, 0.0109], ["N", 0.8348, 0.9995, 0.0119], ["N", 0.6557, 0.1592, 0.0114], ["N", 0.8323, 0.4977, 0.012], ["N", 0.9998, 0.834, 0.012], ["N", 0.9993, 0.3296, 0.0114], ["Ga", 0.1657, 0.6639, 0.0499], ["Ga", 0.3352, 0.003, 0.0499], ["Ga", 0.1672, 0.1681, 0.0473], ["Ga", 0.3331, 0.5001, 0.0472], ["Ga", 0.5028, 0.8333, 0.05], ["Ga", 0.501, 0.3338, 0.0479], ["Ga", 0.6669, 0.6668, 0.0476], ["Ga", 0.8328, 0.0, 0.0479], ["Ga", 0.6666, 0.167, 0.0479], ["Ga", 0.8326, 0.4995, 0.0481], ["Ga", 0.9971, 0.8334, 0.049], ["Ga", 0.0002, 0.3317, 0.0476], ["N", 0.0, 0.5, 0.0604], ["N", 0.1667, 0.8333, 0.0604], ["N", 0.0, 0.0, 0.0604], ["N", 0.1667, 0.3333, 0.0604], ["N", 0.3333, 0.6667, 0.0604], ["N", 0.3333, 0.1667, 0.0604], ["N", 0.5, 0.5, 0.0604], ["N", 0.6667, 0.8333, 0.0604], ["N", 0.5, 0.0, 0.0604], ["N", 0.6667, 0.3333, 0.0604], ["N", 0.8333, 0.6667, 0.0604], ["N", 0.8333, 0.1667, 0.0604], ["Ga", 0.0, 0.5, 0.0968], ["Ga", 0.1667, 0.8333, 0.0968], ["Ga", 0.0, 0.0, 0.0968], ["Ga", 0.1667, 0.3333, 0.0968], ["Ga", 0.3333, 0.6667, 0.0968], ["Ga", 0.3333, 0.1667, 0.0968], ["Ga", 0.5, 0.5, 0.0968], ["Ga", 0.6667, 0.8333, 0.0968], ["Ga", 0.5, 0.0, 0.0968], ["Ga", 0.6667, 0.3333, 0.0968], ["Ga", 0.8333, 0.6667, 0.0968], ["Ga", 0.8333, 0.1667, 0.0968], ["N", 0.1667, 0.6667, 0.1088], ["N", 0.3333, 1.0, 0.1088], ["N", 0.1667, 0.1667, 0.1088], ["N", 0.3333, 0.5, 0.1088], ["N", 0.5, 0.8333, 0.1088], ["N", 0.5, 0.3333, 0.1088], ["N", 0.6667, 0.6667, 0.1088], ["N", 0.8333, 1.0, 0.1088], ["N", 0.6667, 0.1667, 0.1088], ["N", 0.8333, 0.5, 0.1088], ["N", 0.0, 0.8333, 0.1088], ["N", 1.0, 0.3333, 0.1088], ["Ga", 0.1667, 0.6667, 0.1453], ["Ga", 0.3333, 1.0, 0.1453], ["Ga", 0.1667, 0.1667, 0.1453], ["Ga", 0.3333, 0.5, 0.1453], ["Ga", 0.5, 0.8333, 0.1453], ["Ga", 0.5, 0.3333, 0.1453], ["Ga", 0.6667, 0.6667, 0.1453], ["Ga", 0.8333, 1.0, 0.1453], ["Ga", 0.6667, 0.1667, 0.1453], ["Ga", 0.8333, 0.5, 0.1453], ["Ga", 0.0, 0.8333, 0.1453], ["Ga", 1.0, 0.3333, 0.1453], ["N", 0.0, 0.5, 0.1572], ["N", 0.1667, 0.8333, 0.1572], ["N", 0.0, 0.0, 0.1572], ["N", 0.1667, 0.3333, 0.1572], ["N", 0.3333, 0.6667, 0.1572], ["N", 0.3333, 0.1667, 0.1572], ["N", 0.5, 0.5, 0.1572], ["N", 0.6667, 0.8333, 0.1572], ["N", 0.5, 0.0, 0.1572], ["N", 0.6667, 0.3333, 0.1572], ["N", 0.8333, 0.6667, 0.1572], ["N", 0.8333, 0.1667, 0.1572], ["Ga", 0.0, 0.5, 0.1937], ["Ga", 0.1667, 0.8333, 0.1937], ["Ga", 0.0, 0.0, 0.1937], ["Ga", 0.1667, 0.3333, 0.1937], ["Ga", 0.3333, 0.6667, 0.1937], ["Ga", 0.3333, 0.1667, 0.1937], ["Ga", 0.5, 0.5, 0.1937], ["Ga", 0.6667, 0.8333, 0.1937], ["Ga", 0.5, 0.0, 0.1937], ["Ga", 0.6667, 0.3333, 0.1937], ["Ga", 0.8333, 0.6667, 0.1937], ["Ga", 0.8333, 0.1667, 0.1937], ["N", 0.1667, 0.6667, 0.2056], ["N", 0.3333, 1.0, 0.2056], ["N", 0.1667, 0.1667, 0.2056], ["N", 0.3333, 0.5, 0.2056], ["N", 0.5, 0.8333, 0.2056], ["N", 0.5, 0.3333, 0.2056], ["N", 0.6667, 0.6667, 0.2056], ["N", 0.8333, 1.0, 0.2056], ["N", 0.6667, 0.1667, 0.2056], ["N", 0.8333, 0.5, 0.2056], ["N", 0.0, 0.8333, 0.2056], ["N", 1.0, 0.3333, 0.2056], ["H", 0.3333, 1.0, 0.2246], ["H", 0.1667, 0.1667, 0.2246], ["H", 0.3333, 0.5, 0.2246], ["H", 0.5, 0.8333, 0.2246], ["H", 0.6667, 0.6667, 0.2246], ["H", 0.6667, 0.1667, 0.2246], ["H", 0.8333, 0.5, 0.2246], ["H", 0.0, 0.8333, 0.2246], ["H", 1.0, 0.3333, 0.2246], ["O", 0.0361, 0.6745, 0.6672], ["O", 0.4185, 0.3715, 0.6807], ["Ba", 0.4018, 0.6226, 0.9439], ["O", 0.3884, 0.0249, 0.6568], ["Ba", 0.1538, 0.7685, 0.9424], ["N", 0.6752, 0.3416, 0.9626], ["Ba", 0.4095, 0.878, 0.8182], ["Ba", 0.2681, 0.9629, 0.7545], ["Ba", 0.6356, 0.9366, 0.7414], ["N", 0.1155, 0.9551, 0.552], ["Ga", 0.8412, 0.5798, 0.677], ["Ba", 0.0352, 0.0974, 0.5828], ["O", 0.4783, 0.7372, 0.6222], ["O", 0.466, 0.0162, 0.5598], ["N", 0.6804, 0.5642, 0.8795], ["Ba", 0.7891, 0.523, 0.5974], ["Ba", 0.272, 0.6135, 0.7389], ["O", 0.7976, 0.1571, 0.7948], ["O", 0.4454, 0.9202, 0.7727], ["Ba", 0.5997, 0.6309, 0.7], ["O", 0.2554, 0.1858, 0.7875], ["Ba", 0.6117, 0.2071, 0.784], ["O", 0.0812, 0.9465, 0.6897], ["O", 0.4673, 0.2936, 0.9184], ["O", 0.9853, 0.9878, 0.9654], ["O", 0.127, 0.304, 0.6679], ["Ba", 0.1707, 0.141, 0.9324], ["O", 0.2083, 0.2978, 0.7234], ["O", 0.8361, 0.6721, 0.5576], ["Ga", 0.2666, 0.385, 0.6926], ["Ba", 0.7028, 0.1287, 0.582], ["Ga", 0.8302, 0.0047, 0.954], ["O", 0.9376, 0.8483, 0.6018], ["O", 0.9198, 0.54, 0.921], ["Ba", 0.9754, 0.3236, 0.9346], ["Ga", 0.0044, 0.7995, 0.5738], ["O", 0.5207, 0.6453, 0.7475], ["O", 0.5328, 0.1282, 0.8328], ["O", 0.673, 0.3347, 0.5604], ["Ba", 0.7404, 0.8189, 0.6324], ["Ga", 0.0633, 0.7743, 0.6993], ["O", 0.3706, 0.8535, 0.9144], ["O", 0.8604, 0.4277, 0.8423], ["O", 0.8426, 0.1713, 0.7289], ["O", 0.7315, 0.6186, 0.6568], ["Ba", 0.9232, 0.0639, 0.6913], ["Ba", 0.5363, 0.6872, 0.8652], ["O", 0.4138, 0.5222, 0.9039], ["Ba", 0.4175, 0.2257, 0.5808], ["O", 0.0815, 0.6957, 0.5876], ["Ba", 0.7657, 0.345, 0.7213], ["Ba", 0.3867, 0.4814, 0.6359], ["Ga", 0.8093, 0.0024, 0.806], ["O", 0.966, 0.0936, 0.8266], ["Ga", 0.5091, 0.3335, 0.9527], ["Ba", 0.9776, 0.4198, 0.6479], ["Ba", 0.0831, 0.4604, 0.5757], ["O", 0.6487, 0.8758, 0.6926], ["Ba", 0.4176, 0.8195, 0.6703], ["Ba", 0.2046, 0.3398, 0.8165], ["N", 0.799, 0.1461, 0.9643], ["Ba", 0.8535, 0.7079, 0.7573], ["O", 0.6683, 0.832, 0.9635], ["Ba", 0.946, 0.613, 0.8755], ["Ba", 0.1218, 0.9146, 0.6408], ["O", 0.2346, 0.1769, 0.6232], ["Ba", 0.0972, 0.9593, 0.8152], ["Ba", 0.5683, 0.2856, 0.6454], ["O", 0.5391, 0.4508, 0.6062], ["O", 0.7723, 0.3112, 0.6178], ["Ba", 0.6092, 0.4011, 0.8356], ["O", 0.5096, 0.2093, 0.738], ["O", 0.1534, 0.4629, 0.7812], ["O", 0.9345, 0.0591, 0.6411], ["O", 0.8645, 0.6701, 0.9646], ["O", 0.6967, 0.4918, 0.787], ["O", 0.3636, 0.1584, 0.9653], ["Ba", 0.4166, 0.3612, 0.7541], ["O", 0.4485, 0.5203, 0.8308], ["O", 0.8791, 0.0317, 0.9206], ["Ba", 0.0161, 0.2103, 0.7612], ["O", 0.4988, 0.4845, 0.9646], ["O", 0.8278, 0.9081, 0.7791], ["O", 0.6762, 0.8825, 0.5602], ["O", 0.1144, 0.3512, 0.6143], ["Ba", 0.3404, 0.1196, 0.6958], ["Ba", 0.5503, 0.0558, 0.9429], ["N", 0.3307, 0.3345, 0.547], ["N", 0.8772, 0.6419, 0.7114], ["Ga", 0.1038, 0.2147, 0.6367], ["O", 0.097, 0.8958, 0.9091], ["O", 0.1677, 0.8017, 0.8443], ["O", 0.0069, 0.5135, 0.9668], ["O", 0.3302, 0.5744, 0.6936], ["O", 0.1752, 0.3507, 0.9616], ["O", 0.3722, 0.8376, 0.9764], ["Ga", 0.8413, 0.5011, 0.9525], ["Ba", 0.0117, 0.5613, 0.8044], ["O", 0.9193, 0.213, 0.5572], ["Ba", 0.3513, 0.8195, 0.5899], ["Ba", 0.5844, 0.6707, 0.7937], ["Ba", 0.8386, 0.7773, 0.9225], ["O", 0.2311, 0.8172, 0.7149], ["O", 0.7731, 0.3853, 0.6762], ["Ga", 0.5338, 0.4548, 0.8998], ["Ba", 0.7807, 0.1762, 0.8456], ["Ba", 0.5483, 0.6359, 0.5744], ["Ba", 0.3023, 0.961, 0.8811], ["O", 0.6506, 0.8832, 0.8254], ["O", 0.0704, 0.7862, 0.7821], ["O", 0.3241, 0.6386, 0.5584]]}, "structure_after_r2scan": {"lattice_angstrom": [[9.567, 5.524, 0.0], [-9.567, 5.524, 0.0], [0.0, 0.0, 53.634]], "sites_fractional": [["Ga", 0.004, 0.5073, 0.5161], ["Ga", 0.1602, 0.8553, 0.5252], ["Ga", 0.0076, 0.9869, 0.5232], ["Ga", 0.1885, 0.3343, 0.5227], ["Ga", 0.3358, 0.6694, 0.5245], ["Ga", 0.3322, 0.1851, 0.5218], ["Ga", 0.4796, 0.4796, 0.5218], ["Ga", 0.6707, 0.8446, 0.5266], ["Ga", 0.4921, 0.0016, 0.5257], ["Ga", 0.6665, 0.3286, 0.526], ["Ga", 0.8252, 0.6608, 0.5231], ["Ga", 0.8495, 0.172, 0.5245], ["N", 0.1702, 0.6818, 0.5136], ["N", 0.332, 0.0111, 0.5119], ["N", 0.1574, 0.1587, 0.5091], ["N", 0.3326, 0.509, 0.5088], ["N", 0.5007, 0.8387, 0.5128], ["N", 0.5102, 0.3333, 0.5094], ["N", 0.6546, 0.6622, 0.5139], ["N", 0.8423, 0.0008, 0.5126], ["N", 0.6728, 0.1637, 0.5135], ["N", 0.8302, 0.4947, 0.5113], ["N", 0.9883, 0.8196, 0.5086], ["N", 0.0149, 0.3424, 0.5118], ["Ga", 0.1705, 0.6721, 0.4751], ["Ga", 0.3338, 0.0018, 0.4754], ["Ga", 0.165, 0.1649, 0.4738], ["Ga", 0.3333, 0.5015, 0.4738], ["Ga", 0.5011, 0.8347, 0.4761], ["Ga", 0.5018, 0.3332, 0.474], ["Ga", 0.6642, 0.6667, 0.4762], ["Ga", 0.8348, 0.9993, 0.4758], ["Ga", 0.6669, 0.1659, 0.4764], ["Ga", 0.8298, 0.499, 0.4745], ["Ga", 0.9988, 0.8319, 0.4738], ["Ga", 0.002, 0.3321, 0.4746], ["N", 0.0, 0.5, 0.4628], ["N", 0.1667, 0.8333, 0.4628], ["N", 0.0, 0.0, 0.4628], ["N", 0.1667, 0.3333, 0.4628], ["N", 0.3333, 0.6667, 0.4628], ["N", 0.3333, 0.1667, 0.4628], ["N", 0.5, 0.5, 0.4628], ["N", 0.6667, 0.8333, 0.4628], ["N", 0.5, 0.0, 0.4628], ["N", 0.6667, 0.3333, 0.4628], ["N", 0.8333, 0.6667, 0.4628], ["N", 0.8333, 0.1667, 0.4628], ["Ga", 0.0, 0.5, 0.4263], ["Ga", 0.1667, 0.8333, 0.4263], ["Ga", 0.0, 0.0, 0.4263], ["Ga", 0.1667, 0.3333, 0.4263], ["Ga", 0.3333, 0.6667, 0.4263], ["Ga", 0.3333, 0.1667, 0.4263], ["Ga", 0.5, 0.5, 0.4263], ["Ga", 0.6667, 0.8333, 0.4263], ["Ga", 0.5, 0.0, 0.4263], ["Ga", 0.6667, 0.3333, 0.4263], ["Ga", 0.8333, 0.6667, 0.4263], ["Ga", 0.8333, 0.1667, 0.4263], ["N", 0.1667, 0.6667, 0.4143], ["N", 0.3333, 1.0, 0.4143], ["N", 0.1667, 0.1667, 0.4143], ["N", 0.3333, 0.5, 0.4143], ["N", 0.5, 0.8333, 0.4143], ["N", 0.5, 0.3333, 0.4143], ["N", 0.6667, 0.6667, 0.4143], ["N", 0.8333, 1.0, 0.4143], ["N", 0.6667, 0.1667, 0.4143], ["N", 0.8333, 0.5, 0.4143], ["N", 0.0, 0.8333, 0.4143], ["N", 1.0, 0.3333, 0.4143], ["Ga", 0.1667, 0.6667, 0.3779], ["Ga", 0.3333, 1.0, 0.3779], ["Ga", 0.1667, 0.1667, 0.3779], ["Ga", 0.3333, 0.5, 0.3779], ["Ga", 0.5, 0.8333, 0.3779], ["Ga", 0.5, 0.3333, 0.3779], ["Ga", 0.6667, 0.6667, 0.3779], ["Ga", 0.8333, 1.0, 0.3779], ["Ga", 0.6667, 0.1667, 0.3779], ["Ga", 0.8333, 0.5, 0.3779], ["Ga", 0.0, 0.8333, 0.3779], ["Ga", 1.0, 0.3333, 0.3779], ["N", 0.0, 0.5, 0.3659], ["N", 0.1667, 0.8333, 0.3659], ["N", 0.0, 0.0, 0.3659], ["N", 0.1667, 0.3333, 0.3659], ["N", 0.3333, 0.6667, 0.3659], ["N", 0.3333, 0.1667, 0.3659], ["N", 0.5, 0.5, 0.3659], ["N", 0.6667, 0.8333, 0.3659], ["N", 0.5, 0.0, 0.3659], ["N", 0.6667, 0.3333, 0.3659], ["N", 0.8333, 0.6667, 0.3659], ["N", 0.8333, 0.1667, 0.3659], ["Ga", 0.0, 0.5, 0.3294], ["Ga", 0.1667, 0.8333, 0.3294], ["Ga", 0.0, 0.0, 0.3294], ["Ga", 0.1667, 0.3333, 0.3294], ["Ga", 0.3333, 0.6667, 0.3294], ["Ga", 0.3333, 0.1667, 0.3294], ["Ga", 0.5, 0.5, 0.3294], ["Ga", 0.6667, 0.8333, 0.3294], ["Ga", 0.5, 0.0, 0.3294], ["Ga", 0.6667, 0.3333, 0.3294], ["Ga", 0.8333, 0.6667, 0.3294], ["Ga", 0.8333, 0.1667, 0.3294], ["N", 0.1667, 0.6667, 0.3175], ["N", 0.3333, 1.0, 0.3175], ["N", 0.1667, 0.1667, 0.3175], ["N", 0.3333, 0.5, 0.3175], ["N", 0.5, 0.8333, 0.3175], ["N", 0.5, 0.3333, 0.3175], ["N", 0.6667, 0.6667, 0.3175], ["N", 0.8333, 1.0, 0.3175], ["N", 0.6667, 0.1667, 0.3175], ["N", 0.8333, 0.5, 0.3175], ["N", 0.0, 0.8333, 0.3175], ["N", 1.0, 0.3333, 0.3175], ["H", 0.3333, 1.0, 0.2985], ["H", 0.1667, 0.1667, 0.2985], ["H", 0.3333, 0.5, 0.2985], ["H", 0.5, 0.8333, 0.2985], ["H", 0.6667, 0.6667, 0.2985], ["H", 0.6667, 0.1667, 0.2985], ["H", 0.8333, 0.5, 0.2985], ["H", 0.0, 0.8333, 0.2985], ["H", 1.0, 0.3333, 0.2985], ["Ga", 0.0003, 0.4969, 0.0007], ["Ga", 0.1682, 0.8341, 0.0074], ["Ga", 0.0029, 0.0038, 0.9994], ["Ga", 0.1683, 0.3388, 0.9959], ["Ga", 0.3416, 0.6893, 0.002], ["Ga", 0.338, 0.1687, 0.9994], ["Ga", 0.5034, 0.5003, 0.9987], ["Ga", 0.6736, 0.834, 0.9983], ["Ga", 0.489, 0.9816, 0.0027], ["Ga", 0.6689, 0.3321, 0.9983], ["Ga", 0.8369, 0.6658, 0.9985], ["Ga", 0.8289, 0.1652, 0.9981], ["N", 0.1662, 0.6659, 0.0133], ["N", 0.3335, 0.0022, 0.0134], ["N", 0.1718, 0.1725, 0.0104], ["N", 0.3364, 0.5106, 0.0093], ["N", 0.5144, 0.8338, 0.0147], ["N", 0.5024, 0.3348, 0.0117], ["N", 0.671, 0.6665, 0.0107], ["N", 0.836, 0.0005, 0.0118], ["N", 0.6573, 0.1598, 0.0112], ["N", 0.8343, 0.499, 0.012], ["N", 0.0007, 0.8348, 0.012], ["N", 0.0008, 0.3308, 0.0114], ["Ga", 0.1659, 0.6641, 0.0498], ["Ga", 0.3353, 0.003, 0.0498], ["Ga", 0.1673, 0.1682, 0.0473], ["Ga", 0.3334, 0.5003, 0.0471], ["Ga", 0.503, 0.8334, 0.0499], ["Ga", 0.5012, 0.334, 0.0479], ["Ga", 0.6669, 0.6669, 0.0475], ["Ga", 0.8327, 0.0001, 0.0478], ["Ga", 0.6665, 0.1669, 0.0478], ["Ga", 0.8327, 0.4996, 0.048], ["Ga", 0.9972, 0.8335, 0.0489], ["Ga", 0.0002, 0.3318, 0.0476], ["N", 0.0, 0.5, 0.0604], ["N", 0.1667, 0.8333, 0.0604], ["N", 0.0, 0.0, 0.0604], ["N", 0.1667, 0.3333, 0.0604], ["N", 0.3333, 0.6667, 0.0604], ["N", 0.3333, 0.1667, 0.0604], ["N", 0.5, 0.5, 0.0604], ["N", 0.6667, 0.8333, 0.0604], ["N", 0.5, 0.0, 0.0604], ["N", 0.6667, 0.3333, 0.0604], ["N", 0.8333, 0.6667, 0.0604], ["N", 0.8333, 0.1667, 0.0604], ["Ga", 0.0, 0.5, 0.0968], ["Ga", 0.1667, 0.8333, 0.0968], ["Ga", 0.0, 0.0, 0.0968], ["Ga", 0.1667, 0.3333, 0.0968], ["Ga", 0.3333, 0.6667, 0.0968], ["Ga", 0.3333, 0.1667, 0.0968], ["Ga", 0.5, 0.5, 0.0968], ["Ga", 0.6667, 0.8333, 0.0968], ["Ga", 0.5, 0.0, 0.0968], ["Ga", 0.6667, 0.3333, 0.0968], ["Ga", 0.8333, 0.6667, 0.0968], ["Ga", 0.8333, 0.1667, 0.0968], ["N", 0.1667, 0.6667, 0.1088], ["N", 0.3333, 1.0, 0.1088], ["N", 0.1667, 0.1667, 0.1088], ["N", 0.3333, 0.5, 0.1088], ["N", 0.5, 0.8333, 0.1088], ["N", 0.5, 0.3333, 0.1088], ["N", 0.6667, 0.6667, 0.1088], ["N", 0.8333, 1.0, 0.1088], ["N", 0.6667, 0.1667, 0.1088], ["N", 0.8333, 0.5, 0.1088], ["N", 0.0, 0.8333, 0.1088], ["N", 1.0, 0.3333, 0.1088], ["Ga", 0.1667, 0.6667, 0.1453], ["Ga", 0.3333, 1.0, 0.1453], ["Ga", 0.1667, 0.1667, 0.1453], ["Ga", 0.3333, 0.5, 0.1453], ["Ga", 0.5, 0.8333, 0.1453], ["Ga", 0.5, 0.3333, 0.1453], ["Ga", 0.6667, 0.6667, 0.1453], ["Ga", 0.8333, 1.0, 0.1453], ["Ga", 0.6667, 0.1667, 0.1453], ["Ga", 0.8333, 0.5, 0.1453], ["Ga", 0.0, 0.8333, 0.1453], ["Ga", 1.0, 0.3333, 0.1453], ["N", 0.0, 0.5, 0.1572], ["N", 0.1667, 0.8333, 0.1572], ["N", 0.0, 0.0, 0.1572], ["N", 0.1667, 0.3333, 0.1572], ["N", 0.3333, 0.6667, 0.1572], ["N", 0.3333, 0.1667, 0.1572], ["N", 0.5, 0.5, 0.1572], ["N", 0.6667, 0.8333, 0.1572], ["N", 0.5, 0.0, 0.1572], ["N", 0.6667, 0.3333, 0.1572], ["N", 0.8333, 0.6667, 0.1572], ["N", 0.8333, 0.1667, 0.1572], ["Ga", 0.0, 0.5, 0.1937], ["Ga", 0.1667, 0.8333, 0.1937], ["Ga", 0.0, 0.0, 0.1937], ["Ga", 0.1667, 0.3333, 0.1937], ["Ga", 0.3333, 0.6667, 0.1937], ["Ga", 0.3333, 0.1667, 0.1937], ["Ga", 0.5, 0.5, 0.1937], ["Ga", 0.6667, 0.8333, 0.1937], ["Ga", 0.5, 0.0, 0.1937], ["Ga", 0.6667, 0.3333, 0.1937], ["Ga", 0.8333, 0.6667, 0.1937], ["Ga", 0.8333, 0.1667, 0.1937], ["N", 0.1667, 0.6667, 0.2056], ["N", 0.3333, 1.0, 0.2056], ["N", 0.1667, 0.1667, 0.2056], ["N", 0.3333, 0.5, 0.2056], ["N", 0.5, 0.8333, 0.2056], ["N", 0.5, 0.3333, 0.2056], ["N", 0.6667, 0.6667, 0.2056], ["N", 0.8333, 1.0, 0.2056], ["N", 0.6667, 0.1667, 0.2056], ["N", 0.8333, 0.5, 0.2056], ["N", 0.0, 0.8333, 0.2056], ["N", 1.0, 0.3333, 0.2056], ["H", 0.3333, 1.0, 0.2246], ["H", 0.1667, 0.1667, 0.2246], ["H", 0.3333, 0.5, 0.2246], ["H", 0.5, 0.8333, 0.2246], ["H", 0.6667, 0.6667, 0.2246], ["H", 0.6667, 0.1667, 0.2246], ["H", 0.8333, 0.5, 0.2246], ["H", 0.0, 0.8333, 0.2246], ["H", 1.0, 0.3333, 0.2246], ["O", 0.0045, 0.6289, 0.6674], ["O", 0.3893, 0.3189, 0.6859], ["Ba", 0.402, 0.618, 0.9436], ["O", 0.3616, 0.9807, 0.6547], ["Ba", 0.1591, 0.769, 0.9421], ["N", 0.6792, 0.3415, 0.9626], ["Ba", 0.415, 0.8941, 0.8222], ["Ba", 0.2357, 0.9047, 0.7559], ["Ba", 0.6007, 0.8987, 0.7447], ["N", 0.1011, 0.9411, 0.5533], ["Ga", 0.8129, 0.5302, 0.6784], ["Ba", 0.9533, 0.0318, 0.5844], ["O", 0.457, 0.7006, 0.6205], ["O", 0.4513, 0.9957, 0.5592], ["N", 0.6749, 0.568, 0.8809], ["Ba", 0.7709, 0.4995, 0.5975], ["Ba", 0.2365, 0.5592, 0.7351], ["O", 0.7426, 0.1137, 0.7945], ["O", 0.4056, 0.8552, 0.7768], ["Ba", 0.5747, 0.5895, 0.6999], ["O", 0.2376, 0.1197, 0.7872], ["Ba", 0.5662, 0.1879, 0.7849], ["O", 0.0521, 0.9011, 0.6905], ["O", 0.4731, 0.2865, 0.9185], ["O", 0.9893, 0.9905, 0.9653], ["O", 0.1017, 0.2525, 0.6681], ["Ba", 0.1774, 0.1482, 0.9325], ["O", 0.1666, 0.2853, 0.7248], ["O", 0.8266, 0.6541, 0.5569], ["Ga", 0.2377, 0.342, 0.6929], ["Ba", 0.6851, 0.1243, 0.5811], ["Ga", 0.8351, 0.0082, 0.9539], ["O", 0.9084, 0.7982, 0.6026], ["O", 0.9215, 0.5407, 0.921], ["Ba", 0.9808, 0.3279, 0.9345], ["Ga", 0.9929, 0.7753, 0.5737], ["O", 0.4861, 0.6105, 0.7446], ["O", 0.5331, 0.1421, 0.8371], ["O", 0.6531, 0.3195, 0.5599], ["Ba", 0.7114, 0.7773, 0.6376], ["Ga", 0.0336, 0.7278, 0.7], ["O", 0.3764, 0.85, 0.9135], ["O", 0.8698, 0.4358, 0.8403], ["O", 0.8117, 0.1201, 0.7297], ["O", 0.696, 0.5595, 0.658], ["Ba", 0.8974, 0.0246, 0.6915], ["Ba", 0.5112, 0.6715, 0.8665], ["O", 0.391, 0.4926, 0.9049], ["Ba", 0.3805, 0.2013, 0.5819], ["O", 0.0726, 0.6716, 0.5858], ["Ba", 0.7309, 0.2932, 0.7216], ["Ba", 0.3639, 0.45, 0.6369], ["Ga", 0.7678, 0.9657, 0.8057], ["O", 0.9423, 0.073, 0.8214], ["Ga", 0.5125, 0.3306, 0.9526], ["Ba", 0.951, 0.3732, 0.6489], ["Ba", 0.0904, 0.4414, 0.5769], ["O", 0.6357, 0.8286, 0.6846], ["Ba", 0.3932, 0.7791, 0.6687], ["Ba", 0.2036, 0.2883, 0.8167], ["N", 0.8048, 0.1498, 0.964], ["Ba", 0.7992, 0.6535, 0.7596], ["O", 0.6709, 0.8352, 0.9632], ["Ba", 0.9398, 0.6121, 0.8758], ["Ba", 0.0946, 0.8744, 0.6407], ["O", 0.222, 0.1406, 0.6242], ["Ba", 0.0531, 0.9126, 0.8143], ["Ba", 0.5428, 0.2557, 0.6459], ["O", 0.5179, 0.4265, 0.6065], ["O", 0.7498, 0.2854, 0.6186], ["Ba", 0.6102, 0.4105, 0.8355], ["O", 0.4744, 0.1487, 0.7393], ["O", 0.1723, 0.4271, 0.7832], ["O", 0.914, 0.0204, 0.6379], ["O", 0.8667, 0.6712, 0.9646], ["O", 0.6104, 0.4455, 0.7851], ["O", 0.3651, 0.1578, 0.9653], ["Ba", 0.3811, 0.3176, 0.7521], ["O", 0.4232, 0.4961, 0.8334], ["O", 0.8842, 0.0342, 0.9206], ["Ba", 0.984, 0.1737, 0.7631], ["O", 0.5006, 0.4818, 0.9642], ["O", 0.7739, 0.8653, 0.7786], ["O", 0.6915, 0.8778, 0.5605], ["O", 0.1008, 0.318, 0.6152], ["Ba", 0.3152, 0.0626, 0.6955], ["Ba", 0.5541, 0.053, 0.9432], ["N", 0.3327, 0.335, 0.5463], ["N", 0.8497, 0.5931, 0.7128], ["Ga", 0.0871, 0.1753, 0.6361], ["O", 0.1045, 0.9003, 0.9095], ["O", 0.1651, 0.7918, 0.8441], ["O", 0.0102, 0.5158, 0.9668], ["O", 0.308, 0.5328, 0.689], ["O", 0.1777, 0.3533, 0.9618], ["O", 0.3747, 0.8378, 0.9758], ["Ga", 0.8441, 0.5025, 0.9527], ["Ba", 0.0655, 0.5685, 0.8089], ["O", 0.9074, 0.208, 0.5574], ["Ba", 0.3377, 0.8071, 0.5908], ["Ba", 0.5008, 0.6353, 0.7926], ["Ba", 0.8425, 0.7813, 0.923], ["O", 0.207, 0.774, 0.7141], ["O", 0.7457, 0.335, 0.6772], ["Ga", 0.5294, 0.4488, 0.9005], ["Ba", 0.7814, 0.1811, 0.8431], ["Ba", 0.5437, 0.6276, 0.5763], ["Ba", 0.3059, 0.9627, 0.8814], ["O", 0.6247, 0.8541, 0.8279], ["O", 0.0225, 0.7294, 0.7837], ["O", 0.3261, 0.6351, 0.5583]]}, "definitions": "The barrier for holes is the channel's valence edge less the insulator's, and that for electrons is the insulator's conduction edge less the channel's. By our own rule, the glass's valence edge passes over one filled level for every 20 anions, which in oxides usually puts it 0.2 to 0.7 eV under the highest, and with nitrogen can put it further. Its conduction edge passes over up to as many empty levels that are spread over fewer than ten atoms.", "run_times": ["r²SCAN and HSE06 on the channel's crystal (4 atoms): 11 s on 16 vCPUs (Intel Xeon).", "melt, quench and vibrations of the glass with PET-MAD, 6 runs (94 atoms): 1,491 to 1,587 s each on 4 vCPUs (AMD EPYC).", "r²SCAN relaxation of the glass in the DFT code, 6 runs (94 atoms): 520 to 1,796 s each on 16 vCPUs (Intel Xeon).", "levels of the glass in the DFT code, once with HSE06 and twice with dielectric-dependent PBE0, 6 runs (94 atoms): 467 to 1,024 s each on 16 vCPUs (Intel Xeon).", "melt and quench of the insulator on the channel with PET-MAD, 10 runs (279 atoms): 1,091 to 1,569 s each on 16 vCPUs (AMD EPYC).", "r²SCAN relaxation of the stack in the DFT code, 10 runs (369 atoms): 704 to 2,047 s each on 16 vCPUs (AMD EPYC, Intel Xeon)."]}